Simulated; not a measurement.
{"formula": "TeSe3O", "space_group": "P1", "property": "refractive index and optical absorption", "method": {"name": "r²SCAN+rVV10 by independent particles, moved to HSE06's gap, without excitons, local fields, phonons or spin–orbit coupling", "program": "dft", "known_error": "In our tests on 54 crystals with direct gaps over 1.2 eV, it missed the refractive index measured below the gap by 3% on average, while Abbe numbers were about a quarter too high, and absorption near the edge was often only half the measured."}, "notes": ["If p, d or f levels of Te form a band edge, spin–orbit coupling mixes them, which can brighten a weak or forbidden transition, though not one that parity forbids, and can shrink the spread between polarisations.", "The onsets share the error of HSE06's gap. In our tests on 150 semiconductors to which it gave 1 to 4 eV, HSE06 missed the measured gap by 0.3 eV on average, and was up to about 1 eV too narrow in ionic ones.", "Coordinates of k are in the reciprocal axes of the conventional cell.", "The remaining notes are on the crystal's structure and ground state.", "The gap in r²SCAN+rVV10 is typically 20 to 30% too narrow, by our tests.", "With spin–orbit coupling a gap in r²SCAN+rVV10 is usually too narrow, so it needn't be nearer the real one than the gap without."], "caution": "Some of these results are doubtful; see the notes after them.", "values": {"refractive_index_at_long_wavelengths": 2.98, "electronic_permittivity": 8.89, "refractive_index_at_589_nm": 3.93, "refractive_index_at_589_nm_by_polarisation": {"at 21° from a": 3.01, "at 20° from b": 3.75, "at 7° from c": 4.82}, "birefringence_at_long_wavelengths": 0.589, "birefringence_at_589_nm": 1.808, "abbe_number": null, "onset_of_direct_absorption_at_1_per_μm_eV": 2.11, "onset_above_band_gap_eV": 0.27, "onset_of_direct_absorption_at_10_per_μm_eV": 2.2, "direct_absorption_at_589_nm_per_μm": 0, "efficiency_of_an_ideal_solar_cell_0.5_μm_thick_by_direct_absorption_percent": 17.1}, "structure": {"cell": {"a": 4.292, "b": 6.213, "c": 9.954, "alpha": 101.27, "beta": 98.02, "gamma": 95.71}, "sites": [["Te", "1a", 0, 0, 0], ["Te", "1a", 0.3267, 0.5529, 0.8576], ["Se", "1a", 0.1193, 0.5622, 0.3597], ["Se", "1a", 0.2708, 0.9002, 0.7171], ["Se", "1a", 0.2645, 0.2219, 0.4055], ["Se", "1a", 0.4219, 0.3339, 0.0748], ["Se", "1a", 0.8498, 0.7148, 0.5411], ["Se", "1a", 0.8767, 0.9728, 0.251], ["O", "1a", 0.3326, 0.8015, 0.0154], ["O", "1a", 0.7718, 0.6078, 0.887]], "relaxed_in": "r²SCAN+rVV10", "starting_structure": "a calculated one from the Alexandria database"}, "ground_state": {"method": "r²SCAN+rVV10", "program": "dft", "energy_above_hull_meV_per_atom": 111, "magnetic_order": "none"}, "notes_on_the_results": {"notes": ["Every transition is moved up by 0.51 eV, which makes the least direct gap 2.11 eV, as in HSE06. The band gap in HSE06 is 1.85 eV, and without phonons nothing is absorbed between the two.", "The transition across r²SCAN+rVV10's least direct gap, at a point near k = (−0.5, 0.35, 0.17), is weak: its Kane energy 2|p|²/m is 0.92 eV, as a mean over polarisations. The first transition at that point whose mean Kane energy is 1 eV or more lies 0.73 eV higher. But absorption is strong just above that gap, so the transition across the least direct gap doesn't describe the edge.", "Some polarisation reaches 1 per μm at 2.11 eV, and at 2.31 eV all of them do, a spread of 0.19 eV. The first polarisation lies at 3° from c and the last at 25° from a, 89° apart.", "Up to 9 eV, the mean ε₂, smoothed, has a peak of 13 at 3.7 eV.", "The mean index rises by 0.2494 from 656 to 486 nm, for an Abbe number of 11.8, which doesn't count, since the crystal absorbs at or near those wavelengths.", "Sunlight (AM1.5G) offers 18.4 mA/cm² above the band gap of 1.85 eV, of which a film 500 nm thick on a mirror, with no reflection at its front, absorbs 12.1 by direct transitions. With only the radiative loss of a perfect absorber with that gap, a film's efficiency would be 17.1%.", "Spin–orbit coupling, which is left out, narrows the least direct gap by 0.12 eV, and may move the onsets by as much. The absorption at 589 nm could then be much stronger."]}, "run_times": {"this_property": ["HSE06 single point with band energies (10 atoms, 84 k-points, bands at 12 k-points): 45 s on 32 vCPUs (AMD EPYC).", "r²SCAN+rVV10 single point with independent-particle optics (10 atoms, 80 k-points, 47 empty bands): 11 min on 4 vCPUs (AMD EPYC).", "r²SCAN+rVV10 single point with independent-particle optics (10 atoms, 80 k-points, 1 k-point for the optics, 19 empty bands): 26 s on 16 vCPUs (AMD EPYC).", "Together these used 76 vCPU-minutes."]}}